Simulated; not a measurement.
{"formula": "Cs5Rb3Br8", "space_group": "R-3m", "property": "orbital make-up of the electronic states", "method": {"name": "r²SCAN+rVV10, with Löwdin's projections of the states", "program": "our DFT code", "known_error": "In our tests on 61 crystals, our DFT code and VASP agreed within 0.05 eV on a centre and 1 point on a share nine times in ten, but another choice of orbitals often changes a share by 10 to 60% of itself, and typically moves a centre by 0.1 eV, or by 0.3 for an early metal's d and 0.7 for a metal's p."}, "notes": ["Our DFT code projects the states on free atoms' orbitals, made orthogonal by Löwdin's method, and our own script averages over energy, so counts and shares are approximate.", "A shell's centre is the mean energy of the middle 80% of its filled states, over all its element's atoms, and its marks are the means around their 10% and 90% points. Its count includes its share of the bonds, so a formally empty shell has one too.", "Energies are from the valence-band top, and states are counted down to −17 eV. A shell may have gaps between its marks, so its centre is a mean and needn't be a level. Weight in a distant band can pull a mark far out, and the centre too.", "The shares of the highest filled and the lowest empty state are means over any states that are degenerate with them. Those within 0.3 eV can differ, since a flatter band nearby can outweigh that state.", "The empty d shell of Cs isn't projected on, so the other atoms' shares take in part of that weight.", "These states are calculated without spin–orbit coupling, which would split Br 4p, Cs 5p and Rb 4p.", "The remaining notes are on the crystal's structure and ground state.", "The gap of a halide in r²SCAN+rVV10 is typically 25 to 35% too narrow, by our tests."], "caution": "Some of these results are doubtful; see the notes after them.", "structure": {"cell": {"a": 10.004, "c": 24.611}, "sites": [["Cs", "3a", 0, 0, 0], ["Cs", "3b", 0, 0, 0.5], ["Cs", "9d", 0.5, 0, 0.5], ["Rb", "9e", 0.5, 0, 0], ["Br", "6c", 0, 0, 0.2551], ["Br", "18h", 0.1631, 0.8369, 0.5869]], "relaxed_in": "r²SCAN+rVV10", "starting_structure": "a calculated one from the Alexandria database"}, "values": {"filled_shells": {"Cs 5p": {"electrons_per_atom": 6.0, "centre_eV": -6.27, "lower_mark_eV": -6.4, "upper_mark_eV": -6.1}, "Rb 4p": {"electrons_per_atom": 6.0, "centre_eV": -8.78, "lower_mark_eV": -8.8, "upper_mark_eV": -8.7}, "Br 4p": {"electrons_per_atom": 5.8, "centre_eV": -0.34, "lower_mark_eV": -0.7, "upper_mark_eV": -0.1}}, "shares_within_0.3_eV_of_the_valence_band_top_percent": {"Br 4p": 97, "the rest": 3}, "shares_within_0.3_eV_of_the_conduction_band_bottom_percent": {"Br 4p": 2, "the rest": 98}, "shares_of_the_highest_filled_state_percent": {"Br 4p": 96, "the rest": 4}, "shares_of_the_lowest_empty_state_percent": {"the rest": 100}}, "ground_state": {"method": "r²SCAN+rVV10", "program": "our DFT code", "energy_above_hull_meV_per_atom": 32, "magnetic_order": "none"}, "notes_on_the_results": {"notes": ["The highest energy at which Cs 5p holds most of the states is −6.02 eV, and the next band begins 5.10 eV above that. The highest energy at which Rb 4p holds most of the states is −8.72 eV, and the next band begins 2.20 eV above that.", "The rest of the states lies in shells that aren't named, such as most elements' outer s, or in no orbital, as between the atoms. At the conduction-band bottom it is so large that the named shells are a poor description. Most metals' empty p shells aren't projected on, so their neighbours' counts and shares take in part of that weight."]}, "run_times": {"this_property": ["Our DFT code, r²SCAN+rVV10 single point with density of states (16 atoms, 3×3×3 k-mesh, 7×7×7 k-mesh for the density of states): 40 s on 16 vCPUs (Intel Xeon)."]}}